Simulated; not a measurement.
{"formula": "PtSb2", "space_group": "Pa-3", "property": "stiffness", "units": {"bulk modulus": "GPa", "isotropic shear modulus": "GPa", "isotropic Young's modulus": "GPa", "elastic constant C₁₁": "GPa", "elastic constant C₁₂": "GPa", "elastic constant C₁₃": "GPa", "elastic constant C₃₃": "GPa", "elastic constant C₄₄": "GPa", "elastic constant C₆₆": "GPa"}, "notes": ["The starting structure is a measured one from the Crystallography Open Database, with 12 atoms in the primitive cell.", "A method without structure_from relaxed the crystal itself. Its time sums all of its runs on this crystal, with any search of magnetic orders. A method with structure_from starts from that ground state, whose runs its time leaves out, and so does one with relaxed_again_from, which then relaxes the crystal by its own method. Runs on elements and free atoms, which many crystals share, are mostly left out too. Machines differ, so like runs' times can differ severalfold. K-points are counted before symmetry."], "caution": "Some of these results are doubtful; see the notes after them.", "calculated": {"the local density approximation": [{"method": "LDA", "program": "our DFT code", "structure_from": "LDA", "calculation": "small strains", "values": {"bulk modulus": 128, "isotropic shear modulus": 66.6, "isotropic Young's modulus": 170, "isotropic Poisson's ratio": 0.278, "elastic constant C₁₁": 251, "elastic constant C₁₂": 66.1, "elastic constant C₁₃": 66.1, "elastic constant C₃₃": 251, "elastic constant C₄₄": 53.4, "elastic constant C₆₆": 53.4}, "vCPU_hours": 2.5, "longest_run": "Our DFT code, LDA relaxation in a fixed cell for the elastic constants (12 atoms, 11×11×11 k-mesh, 4 steps): 5.4 min on 16 vCPUs (Intel Xeon)"}], "GGAs": [{"method": "AM05", "program": "VASP 6.6.1", "structure_from": "AM05", "calculation": "small strains", "values": {"bulk modulus": 120, "isotropic shear modulus": 63.0, "isotropic Young's modulus": 161, "isotropic Poisson's ratio": 0.277, "elastic constant C₁₁": 239, "elastic constant C₁₂": 61.2, "elastic constant C₁₃": 61.2, "elastic constant C₃₃": 239, "elastic constant C₄₄": 49.9, "elastic constant C₆₆": 49.9}}, {"method": "BLYP", "program": "our DFT code", "structure_from": "BLYP", "calculation": "small strains", "values": {"bulk modulus": 81.1, "isotropic shear modulus": 45.4, "isotropic Young's modulus": 115, "isotropic Poisson's ratio": 0.264, "elastic constant C₁₁": 168, "elastic constant C₁₂": 37.5, "elastic constant C₁₃": 37.5, "elastic constant C₃₃": 168, "elastic constant C₄₄": 35.5, "elastic constant C₆₆": 35.5}, "vCPU_hours": 2.6, "longest_run": "Our DFT code, BLYP relaxation in a fixed cell for the elastic constants (12 atoms, 10×10×10 k-mesh, 5 steps): 5.9 min on 16 vCPUs (Intel Xeon)"}, {"method": "PBE", "program": "our DFT code", "structure_from": "PBE", "calculation": "small strains", "values": {"bulk modulus": 105, "isotropic shear modulus": 56.0, "isotropic Young's modulus": 143, "isotropic Poisson's ratio": 0.273, "elastic constant C₁₁": 210, "elastic constant C₁₂": 51.8, "elastic constant C₁₃": 51.8, "elastic constant C₃₃": 210, "elastic constant C₄₄": 44.3, "elastic constant C₆₆": 44.3}, "vCPU_hours": 0.76, "longest_run": "Our DFT code, PBE relaxation in a fixed cell for the elastic constants (12 atoms, 11×11×11 k-mesh, 4 steps): 88 s on 16 vCPUs (AMD EPYC)"}, {"method": "PBEsol", "program": "our DFT code", "structure_from": "PBEsol", "calculation": "small strains", "values": {"bulk modulus": 121, "isotropic shear modulus": 63.1, "isotropic Young's modulus": 161, "isotropic Poisson's ratio": 0.278, "elastic constant C₁₁": 238, "elastic constant C₁₂": 62.0, "elastic constant C₁₃": 62.0, "elastic constant C₃₃": 238, "elastic constant C₄₄": 50.3, "elastic constant C₆₆": 50.3}, "vCPU_hours": 1.7, "longest_run": "Our DFT code, PBEsol relaxation in a fixed cell for the elastic constants (12 atoms, 11×11×11 k-mesh, 4 steps): 3.1 min on 16 vCPUs (Intel Xeon)"}, {"method": "revPBE", "program": "our DFT code", "structure_from": "revPBE", "calculation": "small strains", "values": {"bulk modulus": 98.9, "isotropic shear modulus": 53.7, "isotropic Young's modulus": 136, "isotropic Poisson's ratio": 0.27, "elastic constant C₁₁": 200, "elastic constant C₁₂": 48.1, "elastic constant C₁₃": 48.1, "elastic constant C₃₃": 200, "elastic constant C₄₄": 42.3, "elastic constant C₆₆": 42.3}, "vCPU_hours": 1.6, "longest_run": "Our DFT code, revPBE relaxation in a fixed cell for the elastic constants (12 atoms, 11×11×11 k-mesh, 4 steps): 3.1 min on 16 vCPUs (Intel Xeon)"}, {"method": "RPBE", "program": "our DFT code", "structure_from": "RPBE", "calculation": "small strains", "values": {"bulk modulus": 96.6, "isotropic shear modulus": 52.7, "isotropic Young's modulus": 134, "isotropic Poisson's ratio": 0.269, "elastic constant C₁₁": 196, "elastic constant C₁₂": 46.6, "elastic constant C₁₃": 46.6, "elastic constant C₃₃": 196, "elastic constant C₄₄": 41.5, "elastic constant C₆₆": 41.5}, "vCPU_hours": 1.2, "longest_run": "Our DFT code, RPBE relaxation in a fixed cell for the elastic constants (12 atoms, 11×11×11 k-mesh, 4 steps): 2.3 min on 16 vCPUs (AMD EPYC)"}], "GGAs with dispersion forces": [{"method": "BEEF-vdW", "program": "VASP 6.6.1", "structure_from": "BEEF-vdW", "calculation": "small strains", "values": {"bulk modulus": 91.0, "isotropic shear modulus": 48.8, "isotropic Young's modulus": 124, "isotropic Poisson's ratio": 0.273, "elastic constant C₁₁": 186, "elastic constant C₁₂": 43.5, "elastic constant C₁₃": 43.5, "elastic constant C₃₃": 186, "elastic constant C₄₄": 37.7, "elastic constant C₆₆": 37.7}}, {"method": "optB86b-vdW", "program": "VASP 6.6.1", "structure_from": "optB86b-vdW", "calculation": "small strains", "values": {"bulk modulus": 111, "isotropic shear modulus": 58.1, "isotropic Young's modulus": 148, "isotropic Poisson's ratio": 0.277, "elastic constant C₁₁": 220, "elastic constant C₁₂": 55.8, "elastic constant C₁₃": 55.8, "elastic constant C₃₃": 220, "elastic constant C₄₄": 45.9, "elastic constant C₆₆": 45.9}}, {"method": "optB88-vdW", "program": "VASP 6.6.1", "structure_from": "optB88-vdW", "calculation": "small strains", "values": {"bulk modulus": 102, "isotropic shear modulus": 54.1, "isotropic Young's modulus": 138, "isotropic Poisson's ratio": 0.275, "elastic constant C₁₁": 205, "elastic constant C₁₂": 50.8, "elastic constant C₁₃": 50.8, "elastic constant C₃₃": 205, "elastic constant C₄₄": 42.5, "elastic constant C₆₆": 42.5}}, {"method": "PBE+D3", "program": "our DFT code", "structure_from": "PBE+D3", "calculation": "small strains", "values": {"bulk modulus": 118, "isotropic shear modulus": 61.7, "isotropic Young's modulus": 158, "isotropic Poisson's ratio": 0.277, "elastic constant C₁₁": 233, "elastic constant C₁₂": 60.3, "elastic constant C₁₃": 60.3, "elastic constant C₃₃": 233, "elastic constant C₄₄": 49.1, "elastic constant C₆₆": 49.1}, "vCPU_hours": 0.68, "longest_run": "Our DFT code, PBE+D3 relaxation in a fixed cell for the elastic constants (12 atoms, 11×11×11 k-mesh, 4 steps): 78 s on 16 vCPUs (AMD EPYC)"}, {"method": "rev-vdW-DF2", "program": "VASP 6.6.1", "structure_from": "rev-vdW-DF2", "calculation": "small strains", "values": {"bulk modulus": 108, "isotropic shear modulus": 57.3, "isotropic Young's modulus": 146, "isotropic Poisson's ratio": 0.275, "elastic constant C₁₁": 217, "elastic constant C₁₂": 54.1, "elastic constant C₁₃": 54.1, "elastic constant C₃₃": 217, "elastic constant C₄₄": 45.2, "elastic constant C₆₆": 45.2}}, {"method": "revPBE+D3", "program": "our DFT code", "structure_from": "revPBE+D3", "calculation": "small strains", "values": {"bulk modulus": 124, "isotropic shear modulus": 64.3, "isotropic Young's modulus": 164, "isotropic Poisson's ratio": 0.279, "elastic constant C₁₁": 244, "elastic constant C₁₂": 64.3, "elastic constant C₁₃": 64.3, "elastic constant C₃₃": 244, "elastic constant C₄₄": 51.3, "elastic constant C₆₆": 51.3}, "vCPU_hours": 0.86, "longest_run": "Our DFT code, revPBE+D3 relaxation in a fixed cell for the elastic constants (12 atoms, 11×11×11 k-mesh, 4 steps): 98 s on 16 vCPUs (AMD EPYC)"}, {"method": "rVV10", "program": "VASP 6.6.1", "structure_from": "rVV10", "calculation": "small strains", "values": {"bulk modulus": 94.9, "isotropic shear modulus": 50.4, "isotropic Young's modulus": 128, "isotropic Poisson's ratio": 0.274, "elastic constant C₁₁": 191, "elastic constant C₁₂": 46.7, "elastic constant C₁₃": 46.7, "elastic constant C₃₃": 191, "elastic constant C₄₄": 39.5, "elastic constant C₆₆": 39.5}}, {"method": "vdW-DF-cx", "program": "VASP 6.6.1", "structure_from": "vdW-DF-cx", "calculation": "small strains", "values": {"bulk modulus": 117, "isotropic shear modulus": 60.8, "isotropic Young's modulus": 155, "isotropic Poisson's ratio": 0.279, "elastic constant C₁₁": 231, "elastic constant C₁₂": 60.0, "elastic constant C₁₃": 60.0, "elastic constant C₃₃": 231, "elastic constant C₄₄": 48.1, "elastic constant C₆₆": 48.1}}, {"method": "vdW-DF2", "program": "VASP 6.6.1", "structure_from": "vdW-DF2", "calculation": "small strains", "values": {"bulk modulus": 71.2, "isotropic shear modulus": 38.1, "isotropic Young's modulus": 97.1, "isotropic Poisson's ratio": 0.273, "elastic constant C₁₁": 146, "elastic constant C₁₂": 33.8, "elastic constant C₁₃": 33.8, "elastic constant C₃₃": 146, "elastic constant C₄₄": 29.3, "elastic constant C₆₆": 29.3}}, {"method": "vdW-DF3-opt2", "program": "VASP 6.6.1", "structure_from": "vdW-DF3-opt2", "calculation": "small strains", "values": {"bulk modulus": 110, "isotropic shear modulus": 57.8, "isotropic Young's modulus": 148, "isotropic Poisson's ratio": 0.276, "elastic constant C₁₁": 219, "elastic constant C₁₂": 55.0, "elastic constant C₁₃": 55.0, "elastic constant C₃₃": 219, "elastic constant C₄₄": 45.7, "elastic constant C₆₆": 45.7}}], "meta-GGAs": [{"method": "LAK", "program": "VASP 6.6.1", "structure_from": "LAK", "calculation": "small strains", "values": {"bulk modulus": 92.4, "isotropic shear modulus": 61.0, "isotropic Young's modulus": 150, "isotropic Poisson's ratio": 0.229, "elastic constant C₁₁": 206, "elastic constant C₁₂": 35.4, "elastic constant C₁₃": 35.4, "elastic constant C₃₃": 206, "elastic constant C₄₄": 48.6, "elastic constant C₆₆": 48.6}}, {"method": "MS2", "program": "VASP 6.6.1", "structure_from": "MS2", "calculation": "small strains", "values": {"bulk modulus": 123, "isotropic shear modulus": 67.0, "isotropic Young's modulus": 170, "isotropic Poisson's ratio": 0.269, "elastic constant C₁₁": 245, "elastic constant C₁₂": 61.2, "elastic constant C₁₃": 61.2, "elastic constant C₃₃": 245, "elastic constant C₄₄": 54.1, "elastic constant C₆₆": 54.1}}, {"method": "OFR2", "program": "VASP 6.6.1", "structure_from": "OFR2", "calculation": "small strains", "values": {"bulk modulus": 120, "isotropic shear modulus": 68.8, "isotropic Young's modulus": 173, "isotropic Poisson's ratio": 0.26, "elastic constant C₁₁": 245, "elastic constant C₁₂": 58.1, "elastic constant C₁₃": 58.1, "elastic constant C₃₃": 245, "elastic constant C₄₄": 56.0, "elastic constant C₆₆": 56.0}}, {"method": "r²SCAN", "program": "our DFT code", "structure_from": "r²SCAN", "calculation": "small strains", "values": {"bulk modulus": 117, "isotropic shear modulus": 70.5, "isotropic Young's modulus": 176, "isotropic Poisson's ratio": 0.25, "elastic constant C₁₁": 245, "elastic constant C₁₂": 53.8, "elastic constant C₁₃": 53.8, "elastic constant C₃₃": 245, "elastic constant C₄₄": 57.5, "elastic constant C₆₆": 57.5}, "vCPU_hours": 1.7, "longest_run": "Our DFT code, r²SCAN relaxation in a fixed cell for the elastic constants (12 atoms, 11×11×11 k-mesh, 4 steps): 3.4 min on 16 vCPUs (AMD EPYC)"}, {"method": "r²SCAN", "program": "VASP 6.6.1", "structure_from": "r²SCAN", "calculation": "small strains", "values": {"bulk modulus": 117, "isotropic shear modulus": 70.5, "isotropic Young's modulus": 176, "isotropic Poisson's ratio": 0.25, "elastic constant C₁₁": 245, "elastic constant C₁₂": 53.6, "elastic constant C₁₃": 53.6, "elastic constant C₃₃": 245, "elastic constant C₄₄": 57.5, "elastic constant C₆₆": 57.5}}, {"method": "r²SCAN+D3", "program": "our DFT code", "structure_from": "r²SCAN+D3", "calculation": "small strains", "values": {"bulk modulus": 124, "isotropic shear modulus": 73.3, "isotropic Young's modulus": 184, "isotropic Poisson's ratio": 0.253, "elastic constant C₁₁": 256, "elastic constant C₁₂": 57.8, "elastic constant C₁₃": 57.8, "elastic constant C₃₃": 256, "elastic constant C₄₄": 59.8, "elastic constant C₆₆": 59.8}, "vCPU_hours": 2.7, "longest_run": "Our DFT code, r²SCAN+D3 relaxation in a fixed cell for the elastic constants (12 atoms, 11×11×11 k-mesh, 4 steps): 5.6 min on 16 vCPUs (Intel Xeon)"}, {"method": "r²SCAN+D4", "program": "our DFT code", "structure_from": "r²SCAN+D4", "calculation": "small strains", "values": {"bulk modulus": 122, "isotropic shear modulus": 72.3, "isotropic Young's modulus": 181, "isotropic Poisson's ratio": 0.252, "elastic constant C₁₁": 252, "elastic constant C₁₂": 56.8, "elastic constant C₁₃": 56.8, "elastic constant C₃₃": 252, "elastic constant C₄₄": 59.0, "elastic constant C₆₆": 59.0}, "vCPU_hours": 3.4, "longest_run": "Our DFT code, r²SCAN+D4 relaxation in a fixed cell for the elastic constants (12 atoms, 11×11×11 k-mesh, 4 steps): 6.3 min on 16 vCPUs (Intel Xeon)"}, {"method": "r²SCAN+rVV10", "program": "our DFT code", "structure_from": "r²SCAN+rVV10", "calculation": "small strains", "values": {"bulk modulus": 123, "isotropic shear modulus": 72.6, "isotropic Young's modulus": 182, "isotropic Poisson's ratio": 0.254, "elastic constant C₁₁": 254, "elastic constant C₁₂": 57.8, "elastic constant C₁₃": 57.8, "elastic constant C₃₃": 254, "elastic constant C₄₄": 59.2, "elastic constant C₆₆": 59.2}, "vCPU_hours": 2.8, "longest_run": "Our DFT code, r²SCAN+rVV10 relaxation in a fixed cell for the elastic constants (12 atoms, 11×11×11 k-mesh, 4 steps): 5.8 min on 16 vCPUs (Intel Xeon)"}, {"method": "SCAN", "program": "VASP 6.6.1", "structure_from": "SCAN", "calculation": "small strains", "values": {"bulk modulus": 124, "isotropic shear modulus": 73.5, "isotropic Young's modulus": 184, "isotropic Poisson's ratio": 0.253, "elastic constant C₁₁": 256, "elastic constant C₁₂": 58.6, "elastic constant C₁₃": 58.6, "elastic constant C₃₃": 256, "elastic constant C₄₄": 60.1, "elastic constant C₆₆": 60.1}}], "hybrid functionals": [{"method": "B3LYP", "program": "our DFT code", "structure_from": "B3LYP", "calculation": "small strains in a hybrid", "notes": ["Our DFT code strained the relaxed crystal in B3LYP. Its stresses are corrected for a coarse k-mesh by runs of r²SCAN.", "With unscreened exchange a metal's shear constants may be further off."], "caution": "Some of these results are doubtful; see the notes after them.", "values": {"bulk modulus": 96.8, "isotropic shear modulus": 61.5, "isotropic Young's modulus": 152, "isotropic Poisson's ratio": 0.238, "elastic constant C₁₁": 212, "elastic constant C₁₂": 39.0, "elastic constant C₁₃": 39.0, "elastic constant C₃₃": 212, "elastic constant C₄₄": 48.7, "elastic constant C₆₆": 48.7}, "vCPU_hours": 4.7, "longest_run": "Our DFT code, B3LYP single point for the elastic constants (12 atoms, 54 k-points): 3.7 min on 16 vCPUs (Intel Xeon)", "notes_on_the_results": {"notes": ["With 54 k-points on the coarse mesh in place of 32, the bulk and shear moduli are 98.8 and 63.4 GPa, and single strains' stiffnesses move by up to 5%."]}}, {"method": "HSE06", "program": "our DFT code", "structure_from": "HSE06", "calculation": "small strains in HSE06", "notes": ["Our DFT code strained the relaxed crystal in HSE06. Its stresses are corrected for a coarse k-mesh by runs of r²SCAN."], "caution": "Some of these results are doubtful; see the notes after them.", "values": {"bulk modulus": 124, "isotropic shear modulus": 74.7, "isotropic Young's modulus": 187, "isotropic Poisson's ratio": 0.249, "elastic constant C₁₁": 259, "elastic constant C₁₂": 56.5, "elastic constant C₁₃": 56.5, "elastic constant C₃₃": 259, "elastic constant C₄₄": 60.8, "elastic constant C₆₆": 60.8}, "vCPU_hours": 5.3, "longest_run": "Our DFT code, r²SCAN relaxation in a fixed cell for the elastic constants (12 atoms, 9×9×9 k-mesh, 4 steps): 5.4 min on 16 vCPUs (Intel Xeon)", "notes_on_the_results": {"notes": ["With 54 k-points on the coarse mesh in place of 32, the bulk and shear moduli are 124 and 75.1 GPa, and single strains' stiffnesses move by up to 1%."]}}, {"method": "HSE06+D3", "program": "our DFT code", "structure_from": "HSE06+D3", "calculation": "small strains in HSE06", "notes": ["Our DFT code strained the relaxed crystal in HSE06+D3. Its stresses aren't corrected for its coarse k-mesh, since r²SCAN may not hold this insulator's state."], "values": {"bulk modulus": 143, "isotropic shear modulus": 81.4, "isotropic Young's modulus": 205, "isotropic Poisson's ratio": 0.26, "elastic constant C₁₁": 290, "elastic constant C₁₂": 68.7, "elastic constant C₁₃": 68.7, "elastic constant C₃₃": 290, "elastic constant C₄₄": 66.1, "elastic constant C₆₆": 66.1}, "vCPU_hours": 2.9, "longest_run": "Our DFT code, HSE06+D3 relaxation in a fixed cell for the elastic constants (12 atoms, 32 k-points, 5 steps): 5.5 min on 16 vCPUs (Intel Xeon)"}, {"method": "HSEsol", "program": "our DFT code", "structure_from": "HSEsol", "calculation": "small strains in a hybrid", "caution": "Some of these results are doubtful; see the notes after them.", "values": {"bulk modulus": 135, "isotropic shear modulus": 78.8, "isotropic Young's modulus": 198, "isotropic Poisson's ratio": 0.255, "elastic constant C₁₁": 278, "elastic constant C₁₂": 63.2, "elastic constant C₁₃": 63.2, "elastic constant C₃₃": 278, "elastic constant C₄₄": 64.0, "elastic constant C₆₆": 64.0}, "vCPU_hours": 3.0, "longest_run": "Our DFT code, HSEsol relaxation in a fixed cell for the elastic constants (12 atoms, 32 k-points, 4 steps): 4.3 min on 16 vCPUs (Intel Xeon)", "notes_on_the_results": {"notes": ["Our DFT code strained the relaxed crystal in HSEsol. Its stresses aren't corrected for its coarse k-mesh, since r²SCAN's gap is so narrow that a strain may close it."]}}, {"method": "PBE0", "program": "our DFT code", "structure_from": "PBE0", "calculation": "small strains in a hybrid", "notes": ["Our DFT code strained the relaxed crystal in PBE0. Its stresses are corrected for a coarse k-mesh by runs of r²SCAN.", "With unscreened exchange a metal's shear constants may be further off."], "caution": "Some of these results are doubtful; see the notes after them.", "values": {"bulk modulus": 127, "isotropic shear modulus": 81.3, "isotropic Young's modulus": 201, "isotropic Poisson's ratio": 0.237, "elastic constant C₁₁": 271, "elastic constant C₁₂": 55.3, "elastic constant C₁₃": 55.3, "elastic constant C₃₃": 271, "elastic constant C₄₄": 67.2, "elastic constant C₆₆": 67.2}, "vCPU_hours": 4.0, "longest_run": "Our DFT code, PBE0 relaxation in a fixed cell for the elastic constants (12 atoms, 32 k-points, 4 steps): 3.2 min on 16 vCPUs (AMD EPYC)", "notes_on_the_results": {"notes": ["With 54 k-points on the coarse mesh in place of 32, the bulk and shear moduli are 127 and 80.4 GPa, and single strains' stiffnesses move by up to 2%."]}}, {"method": "r²SCAN0", "program": "our DFT code", "structure_from": "r²SCAN0", "calculation": "small strains in a hybrid", "caution": "Some of these results are doubtful; see the notes after them.", "values": {"bulk modulus": 134, "isotropic shear modulus": 85.5, "isotropic Young's modulus": 211, "isotropic Poisson's ratio": 0.236, "elastic constant C₁₁": 284, "elastic constant C₁₂": 58.0, "elastic constant C₁₃": 58.0, "elastic constant C₃₃": 284, "elastic constant C₄₄": 70.7, "elastic constant C₆₆": 70.7}, "vCPU_hours": 2.3, "longest_run": "Our DFT code, r²SCAN0 relaxation in a fixed cell for the elastic constants (12 atoms, 32 k-points, 4 steps): 3.9 min on 16 vCPUs (AMD EPYC)", "notes_on_the_results": {"notes": ["Our DFT code strained the relaxed crystal in r²SCAN0. Its stresses aren't corrected for its coarse k-mesh, since r²SCAN's gap is so narrow that a strain may close it."]}}, {"method": "r²SCANh", "program": "our DFT code", "structure_from": "r²SCANh", "calculation": "small strains in a hybrid", "notes": ["Our DFT code strained the relaxed crystal in r²SCANh. Its stresses are corrected for a coarse k-mesh by runs of r²SCAN.", "With unscreened exchange a metal's shear constants may be further off."], "caution": "Some of these results are doubtful; see the notes after them.", "values": {"bulk modulus": 124, "isotropic shear modulus": 76.4, "isotropic Young's modulus": 190, "isotropic Poisson's ratio": 0.244, "elastic constant C₁₁": 261, "elastic constant C₁₂": 54.6, "elastic constant C₁₃": 54.6, "elastic constant C₃₃": 261, "elastic constant C₄₄": 62.3, "elastic constant C₆₆": 62.3}, "vCPU_hours": 5.3, "longest_run": "Our DFT code, r²SCANh relaxation in a fixed cell for the elastic constants (12 atoms, 32 k-points, 3 steps): 6.8 min on 16 vCPUs (AMD EPYC)", "notes_on_the_results": {"notes": ["With 54 k-points on the coarse mesh in place of 32, the bulk and shear moduli are 124 and 76.9 GPa, and single strains' stiffnesses move by up to 1%."]}}]}, "notes_on_the_results": {"notes_on_several_methods": [{"methods": ["B3LYP", "HSE06", "PBE0", "r²SCANh"], "note": "r²SCAN has next to no gap there, so that correction is rough."}]}}